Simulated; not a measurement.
{"formula": "HfMo2O8", "space_group": "C2/c", "property": "Bader charges", "method": {"name": "r²SCAN, with Bader's analysis of the density", "program": "our DFT code", "known_error": "In our tests on over 100 crystals, our DFT code's and VASP's mean charges of an element differed by 0.01 e in the median, and by about 0.3 e at most, in perchlorates, where our DFT code's match a calculation with all the electrons."}, "notes": ["Sites are numbered by element in the order of the structure's list, and are given only where an element's atoms differ by 0.05 e or more.", "A Bader charge is not an oxidation state: in a salt it's usually smaller, and in an alloy it also counts how the atoms share the space.", "Our own script averages the atoms' charges, and gives any maximum of the density on a bond between two like atoms of a non-metal or metalloid to those atoms.", "The values leave out spin–orbit coupling.", "The remaining notes are on the crystal's structure and ground state.", "In a wide-gap oxide of Ti, V, Nb, Ta, Mo or W, the gap in r²SCAN is typically 0 to 15% below the measured edge of absorption, by our tests."], "values": {"mean_charges_e": {"Hf": 2.79, "Mo": 2.79, "O": -1.05}, "charges_of_unlike_sites_e": {"O1": -1.16, "O2": -0.8, "O3": -1.04, "O4": -1.19}, "mean_basin_volumes_Å3": {"Hf": 9.5, "Mo": 9.6, "O": 14.1}}, "structure": {"cell": {"a": 11.455, "b": 7.881, "c": 7.444, "beta": 122.29}, "sites": [["Hf", "4e", 0, 0.0192, 0.25], ["Mo", "8f", 0.2179, 0.2781, 0.7577], ["O", "8f", 0.093, 0.1127, 0.5799], ["O", "8f", 0.1334, 0.4629, 0.6639], ["O", "8f", 0.1451, 0.2034, 0.2872], ["O", "8f", 0.1533, 0.1644, 0.9381]], "relaxed_in": "r²SCAN", "starting_structure": "a calculated one from the Materials Project"}, "ground_state": {"method": "r²SCAN", "program": "our DFT code", "energy_above_hull_meV_per_atom": 0, "magnetic_order": "none"}, "run_times": {"this_property": ["Our DFT code, r²SCAN single point with Bader charges (22 atoms, 144 k-points): 11 s on 16 vCPUs (AMD EPYC)."]}}